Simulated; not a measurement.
{"formula": "Ba6Pd2As", "space_group": "C2/m", "property": "one free layer's structure and bands, and the energy to peel it off the crystal", "method": {"name": "r²SCAN+rVV10", "program": "dft", "known_error": "In our tests its exfoliation energies lay within the wide scatter of measurements for three crystals and 35% under the one measurement for a fourth, and of gapless layers only graphene has been compared, whose work function it put 0.3 eV too low."}, "notes": ["The layer's values leave out spin–orbit coupling.", "The layer was relaxed with about 14 Å of vacuum between its images, keeping its symmetry, and wasn't tested for distortions or unstable vibrations. Its cell is converged to about 0.3% by its stress, with any steps made between relaxations in fixed cells.", "The space group and the ground state are the bulk crystal's, as are the sizes of the errors in the later notes, though their warnings about the method hold for the layer too."], "caution": "Some of these results are doubtful; see the notes after them.", "structure": {"free_layer": {"layer_group_in_its_standard_setting": "c2/m11", "cell": {"a": 4.661, "b": 12.432, "gamma": 100.8}, "columns": ["element", "x", "y", "height_Å"], "atoms": [["Ba", 0.5594, 0.1188, -1.692], ["Ba", 0.2243, 0.4487, -1.657], ["Ba", 0.8861, 0.7722, -1.63], ["Ba", 0.1139, 0.2278, 1.63], ["Ba", 0.7757, 0.5513, 1.657], ["Ba", 0.4406, 0.8811, 1.692], ["Pd", 0.6684, 0.3368, -0.039], ["Pd", 0.3316, 0.6632, 0.039], ["As", 0.0, 0.0, 0.0]], "relaxed_in": "r²SCAN+rVV10"}, "bulk_crystal": {"cell": {"a": 17.708, "b": 4.602, "c": 11.005, "beta": 105.86}, "sites": [["Ba", "4i", 0.0397, 0, 0.3034], ["Ba", "4i", 0.2963, 0, 0.3691], ["Ba", "4i", 0.3695, 0, 0.9611], ["Pd", "4i", 0.3308, 0, 0.6627], ["As", "2a", 0, 0, 0]], "relaxed_in": "r²SCAN+rVV10", "starting_structure": "a calculated one from the Alexandria database"}}, "values": {"exfoliation_energy_meV_per_Å2": 32.4, "exfoliation_energy_meV_per_atom": 200, "exfoliation_energy_from_a_better_stacking_meV_per_Å2": 33.8, "layer_band_gap_eV": 0.0, "layer_states_at_fermi_level_per_eV_per_atom": 0.7, "layer_work_function_eV": 2.55, "layer_magnetic_order": null, "layer_thickness_between_outermost_nuclei_Å": 3.38, "layer_strain_when_freed_percent": {"least": 1.0, "greatest": 1.3}, "layer_spacing_in_the_crystal_Å": 7.75, "shortest_contact_between_layers_Å": 4.9}, "ground_state": {"method": "r²SCAN+rVV10", "program": "dft", "energy_above_hull_meV_per_atom": 53, "magnetic_order": "ferromagnetic", "kind_of_order_is_decided_in_this_method": false}, "notes_on_the_results": {"notes": ["Those differ slightly, which adds to the error of any difference between the runs, and can by itself fail a check.", "By an estimate from runs of rigid layers, the crystal would gain 1.4 meV/Å² by sliding its layers to another stacking.", "The crystal's moments died in the free layer, and its values are without them. But its runs passed through a lower state on the way, so it may well be magnetic, and no order is given.", "The shortest contact between the crystal's layers is Ba–Ba, which may be partly a chemical bond, unlike those in the van der Waals crystals of our tests.", "The remaining notes are on the crystal's structure and ground state.", "The magnetic order is undecided, since no order with opposed spins was tried. DFT often gives a metal weak moments that the real one lacks, so this one's may not be real."]}, "run_times": {"this_property": ["r²SCAN+rVV10 single point, 13 runs (9 atoms, 540 k-points, spin-polarised): 1.9 to 4.1 min each on 16 vCPUs (AMD EPYC), summing to 40 min.", "r²SCAN+rVV10 single point, 5 runs (9 atoms, 60 k-points, cell with vacuum): from 44 s to 7.8 min (spin-polarised) on 16 vCPUs (AMD EPYC), summing to 20 min.", "r²SCAN+rVV10 relaxation in a fixed cell, 4 runs (9 atoms, 60 k-points, cell with vacuum): from 93 s (4 steps) to 2.4 min (5 steps) on 16 vCPUs (AMD EPYC), summing to 7.6 min.", "r²SCAN+rVV10 single point with band energies (9 atoms, 60 k-points, bands at 98 k-points, cell with vacuum): 68 s on 16 vCPUs (AMD EPYC).", "Together these used 18 vCPU-hours."]}}